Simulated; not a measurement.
{"formula": "Y4SiAsSe2", "space_group": "P2/m", "property": "orbital make-up of the electronic states", "method": {"name": "r²SCAN, with Löwdin's projections of the states", "program": "our DFT code", "known_error": "In our tests on 61 crystals, our DFT code and VASP agreed within 0.05 eV on a centre and 1 point on a share nine times in ten, but another choice of orbitals often changes a share by 10 to 60% of itself, and typically moves a centre by 0.1 eV, or by 0.3 for an early metal's d and 0.7 for a metal's p."}, "notes": ["Our DFT code projects the states on free atoms' orbitals, made orthogonal by Löwdin's method, and our own script averages over energy, so counts and shares are approximate.", "A shell's centre is the mean energy of the middle 80% of its filled states, over all its element's atoms, and its marks are the means around their 10% and 90% points. Its count includes its share of the bonds, so a formally empty shell has one too.", "Energies are from the Fermi level, and states are counted down to −17 eV. A shell may have gaps between its marks, so its centre is a mean and needn't be a level. Weight in a distant band can pull a mark far out, and the centre too.", "Densities of states are of both spins, and are converged to about 5%, except beside narrow peaks and in dips. Those at the Fermi level are averaged over about 0.1 eV, so beside a steep edge they take in its tail.", "The rest of the states lies in shells that aren't named, such as most elements' outer s, or in no orbital, as between the atoms. Most metals' empty p shells aren't projected on, so their neighbours' counts and shares take in part of that weight.", "The d shell of Y is wide enough to take in part of the neighbours' states, so its weight in the filled states and at the Fermi level can be too high.", "These states are calculated without spin–orbit coupling, which would split Se 4p."], "values": {"filled_shells": {"Y 4d": {"electrons_per_atom": 2.0, "centre_eV": null, "lower_mark_eV": null, "upper_mark_eV": -0.9}, "Si 3p": {"electrons_per_atom": 3.3, "centre_eV": -1.9, "lower_mark_eV": -3.4, "upper_mark_eV": -1.3}, "As 4s": {"electrons_per_atom": 1.5, "centre_eV": -11.27, "lower_mark_eV": -11.4, "upper_mark_eV": -10.8}, "As 4p": {"electrons_per_atom": 4.0, "centre_eV": -3.12, "lower_mark_eV": -4.3, "upper_mark_eV": -2.2}, "Se 4p": {"electrons_per_atom": 4.7, "centre_eV": -4.61, "lower_mark_eV": -5.5, "upper_mark_eV": -3.3}}, "states_at_the_fermi_level_per_eV_per_atom": 0.22, "mean_states_per_eV_per_atom_in_ranges_from_the_fermi_level": {"−1.5 to 0 eV": 0.19, "−0.3 to 0 eV": 0.2, "0 to 0.3 eV": 0.3, "0 to 1.5 eV": 0.42}, "shares_at_the_fermi_level_percent": {"Y 4d": 81, "Se 4p": 6, "Si 3p": 5, "As 4p": 3, "the rest": 5}, "states_at_the_fermi_level_per_eV_per_atom_of_its_element": {"Y 4d": 0.36, "Si 3p": 0.094, "As 4s": 0.002, "As 4p": 0.055, "Se 4p": 0.05}}, "structure": {"cell": {"a": 7.123, "b": 4.103, "c": 7.148, "beta": 109.34}, "sites": [["Y", "2m", 0.2504, 0, 0.7648], ["Y", "2n", 0.2418, 0.5, 0.2354], ["Si", "1a", 0, 0, 0], ["As", "1e", 0.5, 0.5, 0], ["Se", "1f", 0, 0.5, 0.5], ["Se", "1g", 0.5, 0, 0.5]], "relaxed_in": "r²SCAN", "starting_structure": "a calculated one from the Alexandria database"}, "ground_state": {"method": "r²SCAN", "program": "our DFT code", "energy_above_hull_meV_per_atom": 2, "magnetic_order": "none"}, "notes_on_the_results": {"notes": ["Part of Y 4d lies far down, among the s bands, which pull its lower mark down to −8.9 eV, and can pull its centre too, which comes out at −3.33 eV, so neither is given as a value.", "Within 1.5 eV of the Fermi level the density of states, per eV and atom and averaged over about 0.1 eV, is highest (0.64) at the upper end of that range. Within 1.5 eV of the Fermi level it is lowest (0.065) at −0.80 eV."]}, "run_times": {"this_property": ["Our DFT code, r²SCAN single point with density of states (8 atoms, 324 k-points, 1,600-point k-mesh for the density of states): 27 s on 16 vCPUs (AMD EPYC)."]}}